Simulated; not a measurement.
{"formula": "Ce3CCl5", "space_group": "C2/c", "property": "magnetic ground state among collinear orders", "method": {"name": "r²SCAN+U (U = 1 eV on Ce)", "program": "dft", "known_error": "On oxides and halides of Ce and uranium we have tested it on only two measured magnets, which are too few to give its error."}, "notes": ["The moments are spins alone, and a site's is that within a sphere whose radius is about 0.4 of its atom's shortest bond.", "A label such as Ce1 counts that element's sites, in the structure's order.", "The electrons with a U may settle in several states, and this is the lowest that a search found in this cell. The moment on Ce is the spin alone, without the orbital moment, which opposes the spin and is usually larger.", "In our tests on UO₂, CeO₂ and CeF₃, the gap in r²SCAN+U was about 1 to 3 eV too narrow (against the measured gaps in Chen and Kaltsoyannis, J. Phys. Chem. C 126, 11426, 2022; Lukens et al., Chemical Science, 2023; and Itoh et al., Journal of Luminescence, 2009)."], "caution": "Some of these results are doubtful; see the notes after them.", "structure": {"cell": {"a": 14.031, "b": 8.739, "c": 15.887, "beta": 97.55}, "sites": [["Ce", "8f", 0.1274, 0.0864, 0.437], ["Ce", "8f", 0.1423, 0.3555, 0.9538], ["Ce", "8f", 0.2178, 0.3727, 0.2026], ["C", "8f", 0.2293, 0.1187, 0.9292], ["Cl", "8f", 0.0182, 0.137, 0.5814], ["Cl", "8f", 0.0246, 0.3737, 0.0987], ["Cl", "8f", 0.1268, 0.0897, 0.2562], ["Cl", "8f", 0.1325, 0.3528, 0.7645], ["Cl", "8f", 0.2391, 0.3601, 0.4051]], "relaxed_in": "r²SCAN+U (U = 1 eV on Ce)", "starting_structure": "a calculated one from the Materials Project"}, "values": {"magnetic_order": "ferromagnetic", "kind_of_order_is_decided_in_this_method": false, "net_moment_μB_per_formula_unit": 3.0, "magnetisation_T": 0.14, "site_moments_μB": {"Ce1": 0.94, "Ce2": 0.95, "Ce3": 0.94, "C": -0.04}}, "ground_state": {"method": "r²SCAN+U", "program": "dft", "energy_above_hull_meV_per_atom": 0}, "notes_on_the_results": {"notes": ["By their coarse meshes of k-points, the list's energies can be several meV off.", "The magnetic order is undecided, since the runs disagree on how the lowest states rank. The values are for one of them. The pairs that Cl bridges at over 140° are Ce–Cl–Ce at 5.86 Å (144°).", "This is the lowest state found from 71 collinear starts. The list's distances and energies, per Ce, are from rougher runs with fewer k-points, on the structure relaxed from parallel spins. With the two compared states relaxed and with the full k-points, the lowest of them no longer lies lower. The list leaves out further states, from −3.0 up."]}}